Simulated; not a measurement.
{"formula": "GaTeF", "space_group": "Pnnm", "property": "relaxed structure and formation energy", "method": {"name": "r²SCAN+rVV10", "program": "dft", "known_error": "On layered crystals in our tests, it missed measured formation enthalpies by 0.08 eV per atom and volumes by 1.9% on average; but in 131 F-rich crystals, r²SCAN+rVV10, mostly without a U, made every volume smaller than the measured one, by 6% on average. Its competing phases and elements may have used any of our builds. Put on one zero, their energies agreed within 0.13 meV per atom in nine of ten, but about one magnetic run in fifty ended in another state."}, "notes": ["The values with spin–orbit coupling rest on a further run, with no atom moved. All the others leave it out.", "The hull is built from a list of measured and predicted phases of these elements, in the same method. Most of those were relaxed by a learned potential and then loosely by DFT, which in a few left the potential's cell as it was.", "The formation energy is relative to α-Ga, trigonal Te and F₂ molecules.", "Our list of phases has no other structure of this formula, so none was compared.", "The gap in r²SCAN+rVV10 is typically 20 to 30% too narrow, by our tests.", "With spin–orbit coupling a gap in r²SCAN+rVV10 is usually too narrow, so it needn't be nearer the real one than the gap without."], "structure": {"cell": {"a": 5.364, "b": 12.449, "c": 4.113}, "sites": [["Ga", "4g", -0.0107, 0.1763, 0], ["Te", "4g", 0.2008, 0.3667, 0], ["F", "4g", 0.2329, 0.0777, 0]], "relaxed_in": "r²SCAN+rVV10", "before_relaxation": {"source": "a calculated one from the Open Quantum Materials Database", "space_group": "Pnnm", "cell": {"a": 5.343, "b": 12.437, "c": 4.08}, "sites": [["Ga", "4g", 0.0128, 0.1797, 0], ["Te", "4g", 0.2225, 0.3713, 0], ["F", "4g", 0.265, 0.0808, 0]]}}, "values": {"formation_energy_eV_per_atom": -1.422, "energy_above_hull_meV_per_atom": 98, "cohesive_energy_eV_per_atom": 3.56, "band_gap_eV": 2.42, "gap_is_direct": false, "least_direct_gap_eV": 2.53, "density_g_per_cm3": 5.23, "volume_Å3_per_atom": 22.88, "magnetic_order": "none", "formation_energy_with_spin_orbit_eV_per_atom": -1.417, "band_gap_with_spin_orbit_eV": 2.18, "least_direct_gap_with_spin_orbit_eV": 2.3, "dimensions_of_bonding": 2, "is_polar": false, "nearest_neighbours_Å": {"Ga–F": 1.79, "Ga–Te": 2.63}, "neighbours": {"Ga": "1 F at 1.79 Å and 3 Te at 2.63 Å [GaFTe₃ tetrahedron, angles 103 to 116°]", "Te": "3 Ga at 2.63 Å", "F": "1 Ga at 1.79 Å"}, "shortest_distances_of_other_pairs_Å": {"Ga–Ga": 3.85}, "lowest_mixture_of_other_formulas": [{"formula": "Ga2Te3", "space_group": "Cc", "share_of_atoms": 0.556, "formation_energy_eV_per_atom": -0.382, "structure_is_from": "the Materials Project"}, {"formula": "GaF3", "space_group": "R-3c", "share_of_atoms": 0.444, "formation_energy_eV_per_atom": -2.944, "structure_is_from": "the Materials Project"}], "energy_above_that_mixture_meV_per_atom": 98}, "notes_on_the_results": {"notes": ["DFT reaches this structure both by itself and after a learned potential has taken the relaxation's first steps. No distortion of lower symmetry was looked for, except any that an order of spins or orbitals brings, so the crystal may be unstable against one.", "Through its 3 Te and 1 F, Ga shares corners with 6 Ga (Ga–Te–Ga 94 to 103°).", "The strongest bonds, judged by their lengths, form layers, and the shortest contact between those is F–F at 3.16 Å.", "No moments survive from a start with parallel spins.", "The band gap is indirect, from Γ to a point near k = (0.23, 0, 0). At their nearest, the two edges' k-points lie 0.27 Å⁻¹ apart. The least direct gap lies at a point near k = (0.14, 0, 0). Here k is in the reciprocal axes of the conventional cell."]}, "run_times": {"relaxation_and_ground_state": ["The learned potential PET-MAD, first guess at the structure, which DFT may not use (12 atoms): 11 s on 4 vCPUs (AMD EPYC).", "r²SCAN+rVV10 single point, 3 runs (12 atoms): from 8 s (24 k-points) to 20 s (40 k-points, spin-polarised) on 4 vCPUs (AMD EPYC), summing to 47 s.", "r²SCAN+rVV10 relaxation, 3 runs (12 atoms): from 16 s (24 k-points, 7 steps) to 27 s (40 k-points, 9 steps) on 4 vCPUs (AMD EPYC), summing to 61 s.", "r²SCAN+rVV10 relaxation (12 atoms, 140 k-points, 2 steps): 10 s on 16 vCPUs (AMD EPYC).", "r²SCAN+rVV10 single point with band energies (12 atoms, 40 k-points, bands at 79 k-points): 11 s on 16 vCPUs (AMD EPYC).", "r²SCAN+rVV10 single point with band energies, 2 runs (12 atoms, 40 k-points): 12 s (bands at 14 k-points) and 13 s (bands at 33 k-points) on 4 vCPUs (AMD EPYC).", "r²SCAN+rVV10+SOC single point with band energies, 2 runs (12 atoms, 24 k-points): 10 s (bands at 15 k-points) and 12 s (with a search for the band edges over many further k-points) on 16 vCPUs (AMD EPYC).", "Together these used 21 vCPU-minutes."]}}